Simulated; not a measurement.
{"formula": "MoRuSi", "space_group": "Pnma", "property": "electric field gradients and quadrupole couplings", "method": {"name": "r²SCAN", "program": "dft", "known_error": "In our tests on 74 crystals, 83 quadrupole couplings of various elements lay typically 10% from the measured ones, and within 25% four times in five, though small ones can be far off."}, "notes": ["The gradients are for atoms at rest. Vzz is the tensor's principal value of largest size. A coupling is the size of eQVzz/h, for the isotope's tabulated quadrupole moment Q (Stone, IAEA, INDC(NDS)-0833, 2021)."], "caution": "Some of these results are doubtful; see the notes after them.", "structure": {"cell": {"a": 6.242, "b": 3.758, "c": 7.127}, "sites": [["Mo", "4c", 0.0228, 0.25, 0.1751], ["Ru", "4c", 0.1479, 0.25, 0.561], ["Si", "4c", 0.2682, 0.25, 0.8764]], "relaxed_in": "r²SCAN", "starting_structure": "a calculated one from the Alexandria database"}, "values": {"sites": {"Mo": {"Vzz_1e21_V_per_m2": 4.6, "asymmetry": 0.96, "Vzz_axis": "along b", "isotope": "95Mo", "quadrupole_coupling_size_MHz": 2.45, "highest_NQR_line_MHz": 0.651}, "Ru": {"Vzz_1e21_V_per_m2": 1.61, "asymmetry": 0.65, "isotope": "101Ru", "quadrupole_coupling_size_MHz": 17.9, "highest_NQR_line_MHz": 5.01}, "Si": {"Vzz_1e21_V_per_m2": 1.57, "asymmetry": 0.07}}}, "ground_state": {"method": "r²SCAN", "program": "dft", "energy_above_hull_meV_per_atom": 55, "magnetic_order": "none"}, "notes_on_the_results": {"notes": ["By Löwdin's projections, Mo's d orbitals hold 5.26 electrons, and dxy + dx²−y² − (dxz + dyz)/2 − dz² is +0.09, with z along the axis of Vzz. These counts move charge from anions to cations, so they compare only between sites with like neighbours, and to about 0.03 electron. A positive imbalance makes Vzz more positive, but uneven p orbitals, which aren't counted, often outweigh it.", "At Ru and Si, a coarser mesh of k-points may change the gradient by up to a quarter, or by 0.04 × 10²¹ V/m² where it is small.", "Where the asymmetry is near 1, Vzz's sign and axis say little."]}, "run_times": {"this_property": ["r²SCAN single point with electric field gradients (12 atoms, 1,120 k-points): 12 s on 16 vCPUs (AMD EPYC).", "r²SCAN single point with electric field gradients (12 atoms, 540 k-points): 21 s on 4 vCPUs (AMD EPYC).", "r²SCAN single point (12 atoms, 540 k-points): 36 s on 4 vCPUs (AMD EPYC).", "Together these used 7.0 vCPU-minutes."]}}